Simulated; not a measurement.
{"reaction": "[AsO₂(C₂O₄)(OH)]²⁻ + 2 H⁺ + 2 e⁻ ⇌ [AsO(C₂O₄)(OH)]²⁻ + H₂O", "what": "Reduction of As(V) with 1 × oxalate, at a net charge of −2, to As(III), with a proton for each electron", "ligand": {"name": "oxalate", "as_a_neutral_molecule": "C₂H₂O₄", "SMILES_without_its_movable_protons,_and_with_its_donors_numbered": "[O-:1]C(=[O:2])C([O-:3])=[O:4]"}, "about": "An equilibrium in water at 25 °C and infinite dilution, of the sort that decides what wet etches, cleans and polishes dissolve and keep in solution. A complex here has one central atom, and is given in its lowest form found, with whatever number of bound waters that has. Ions and ligands are crossed to fill series, so many of these species would really precipitate, polymerise or react further, or form too slowly to be seen, and none of that is considered.", "series": ["Reduction of M(V) with 1 × oxalate, at a net charge of −2, to M(III), with a proton for each electron", "Reduction of As(V) with 1 × L, at a net charge of −2, to As(III), with a proton for each electron", "Reduction of As(V) with n × oxalate, at a net charge of −2, to As(III), with a proton for each electron", "Reduction of As(V) with 1 × oxalate, at a net charge of q, to As(III), with a proton for each electron"], "method": {"solvent": "There are two models of the water, both inside a continuum. The fuller one gives each solute 12 explicit outer waters, beyond any that are bound to its centre. The other has no outer waters. The continuum has no hydrogen bonds, and hydrates small or highly charged ions too weakly, so without outer waters a reaction that neutralises charge is often too favourable by many powers of ten.", "structures": "The learned potential OrbMol-v2, with a cheap continuum and corrections from DFT, searched the number of bound waters, the donors, the protons' places, the shape and the conformation. The lowest forms were then relaxed in B3LYP-D4 by PySCF, in C-PCM water with SMD's radii, with def2-SVP on H to F, def2-TZVP on heavier atoms (less the main groups' f functions), and diffuse functions on N, chalcogens and halogens. They were ranked by their free energy in ωB97M-V, the main method, less 8 kJ/mol for each bound water, which is our estimate of its gain from outer waters. The lowest was given outer waters, as were any close second and any likely form with one or two more bound waters, which may last only among outer ones. The lowest of those was then taken, by that method and the potential's vibrations, or by DFT's own where those were in doubt. It's used in every method. The model with no outer waters uses the form from which that cluster was begun, which needn't be its own lowest. Except under its clusters, a species is described below as it is with no outer waters.", "outer_waters": "The learned potential searched about 250 arrangements of the outer waters on that form, and B3LYP-D4 relaxed the whole of the likeliest cluster in which the solute keeps its protons and ligands. Its vibrations are from one-sided differences of DFT's forces, less the potential's estimate of their anharmonic error. A solute X has the chemical potential of X(H₂O)₁₂, less that of (H₂O)₁₂ at a twelfth of the liquid's concentration. One minimum so stands for the liquid's many arrangements. Bound waters may come off as it relaxes, which leaves more than 12 outer ones, and those further ones are subtracted at water's own chemical potential. The solute's conformation isn't searched again among the waters, so it may keep an inner hydrogen bond that they would really open. A free ligand, or an ion with only water's ligands, usually has the mean of two or three independent searches. Any CCSD(T) value with outer waters is ωB97M-V's, plus what CCSD(T) changes in the reaction without them, in which each proton is for this counted as H₃O⁺ less H₂O. There is none if a species has another form among the waters.", "free_energies": "All methods share the terms for nuclear motion: a rigid rotor with B3LYP-D4's unscaled harmonic vibrations, from differences of its forces, with Grimme's free-rotor entropy for modes under about 100 cm⁻¹. Small imaginary wavenumbers, which waters' nearly free turns often give, count as real. The terms include the spin's multiplicity and the symmetry number, which for a complex and its clusters is that of its donors on the nearest ideal polyhedron, halved if it's chiral and its ligand isn't. A linear complex has the whole molecule's, if that is larger. Other forms, conformers and orbital degeneracy aren't counted. Solutes are at 1 mol/L, and water is the pure liquid.", "energies": "Final energies are single points by PySCF, in the def2-TZVPD basis with density fitting, in SMD's continuum of water at 25 °C, with SMD18's radii for Br and I and at least 2 Å for each metal. Elements past Kr have def2's scalar-relativistic core potentials, and there is no other relativity, no spin–orbit coupling and no counterpoise correction. The second continuum is C-PCM, with 1.2 times the van der Waals radii (1.32 Å for H, and at least 2.4 Å for metals) and no surface tensions. The values in a vacuum are on the same structures. There most ions with two or more negative charges don't bind their last electrons, which only the basis holds in. CCSD(T) is a composite estimate of its basis limit in a vacuum, with ωB97M-V's solvation energy added: Hartree–Fock in quadruple zeta, MP2's correlation extrapolated from triple and quadruple zeta (both by PySCF), and Psi4's DLPNO-CCSD(T) less its local MP2 in triple zeta, with its normal cut-offs, but for a tight one on pairs and looser ones on triples. The bases are jun-cc-pV(n+d)Z for H, B to F and Al to Cl, cc-pwCVnZ for the d block, and aug-cc-pwCVnZ less its highest diffuse shell for the heavier p block, with core potentials from Cu on. The d block's outer cores and the heavier p block's d shells are correlated, and other cores are frozen. On 14 small reactions of ours, the local approximation was 0.014 eV (0.6% of their mean size) from canonical CCSD(T) on average, and at most 0.04 eV (3%), and bound every complex a little too weakly.", "water": "With outer waters, a water molecule's chemical potential is the step from (H₂O)₁₂ to (H₂O)₁₃, by the means of about 16 searches of each. Without them, it's that of one molecule in the continuum, at 55.34 mol/L.", "electrons": "The electron is at the standard hydrogen electrode, with H₂ gas at 1 bar calculated in the same method.", "properties": "Charges, spins and Wiberg's bond orders are of ωB97M-V's orbitals in SMD, in intrinsic atomic orbitals that are built on the free atoms' Hartree–Fock orbitals. The frontier levels are that calculation's too, where the lowest empty one is often a diffuse state, and the dipole is about the centre of mass.", "tests": "Of 464 species that were searched again with twice the starts, 13 came out over 14 kJ/mol lower with outer waters, which is 2.5 powers of ten in a constant, and 13 as much higher. The largest fall was 25 kJ/mol. Of 925 searches of outer waters on ions that had several, 1 ended over 25 kJ/mol above their middle one, or the lower of two. Such a stray is left out, but wouldn't be noticed in a complex with a ligand, which nearly always has only one. In 189 reactions with no outer waters, ωB97M-V/def2-QZVPPD was 2.9 kJ/mol from the main method on average (4.2% of their free energies' mean size). In 189 reactions with no outer waters, ωB97M-V by Psi4 was 0.9 kJ/mol from the main method on average (1.3% of their free energies' mean size).", "runs": "The runs below include those on rival forms, whose warnings needn't apply to the forms that are used."}, "results": [{"model": "with 12 outer waters", "equation": "[AsO₂(C₂O₄)(OH)]²⁻ + 2 H⁺ + 2 e⁻ ⇌ [AsO(C₂O₄)(OH)]²⁻ + H₂O", "known_error": "Against 76 potentials that were measured, or follow from measured constants, ωB97M-V's values with 12 outer waters were 0.20 V off on average (34% of their mean size), with a mean error of +0.12. The other methods' average misses were: PBE0-D3(BJ) 0.19, r²SCAN-D4 0.31, CCSD(T) 0.08 (on 12). Between like-charged cases that differ only in the ion or the ligand, the 104 changes were off by 35% of their measured mean size, and 96% of the 83 of 0.2 V or more had the right sign. Within one oxidation state, the 46 changes were off by 14% of their measured mean size, and 100% of the 35 of 0.2 V or more had the right sign. The check of ωB97M-V, whose marks were 0.3 V, 50% and 85%, was passed. For the 2 with this case's charges, the mean error was −0.12. For the 4 with this ion, the mean error was −0.14. Too few have this ligand to give an error for those.", "scatter": "Independent searches of one solute's outer waters scatter by about 6 kJ/mol, which here is a standard deviation of about 0.04 in the value.", "standard potential against the hydrogen electrode, in V": {"ωB97M-V": 0.43, "PBE0-D3(BJ)": 0.41, "r²SCAN-D4": 0.35}, "agreement": "The 3 methods agree in sign, and span 0.08, or 19% of ωB97M-V's value. They share the structures and the model of the water, whose errors aren't in that spread."}, {"model": "with no outer waters", "equation": "[AsO₂(C₂O₄)(OH)]²⁻ + 2 H⁺ + 2 e⁻ ⇌ [AsO(C₂O₄)(OH)]²⁻ + H₂O", "known_error": "Against 76 potentials that were measured, or follow from measured constants, ωB97M-V's values with no outer waters were 0.47 V off on average (83% of their mean size), with a mean error of +0.43. The other methods' average misses were: PBE0-D3(BJ) 0.36, r²SCAN-D4 0.27, LC-ωPBE-D3(BJ) 0.44, CCSD(T) 0.29 (on 12). Between like-charged cases that differ only in the ion or the ligand, the 104 changes were off by 29% of their measured mean size, and 99% of the 83 of 0.2 V or more had the right sign. Within one oxidation state, the 46 changes were off by 18% of their measured mean size, and 100% of the 35 of 0.2 V or more had the right sign. The check of ωB97M-V, whose marks were 0.3 V, 50% and 85%, was missed. For the 2 with this case's charges, the mean error was −0.19. For the 4 with this ion, the mean error was −0.11. Too few have this ligand to give an error for those.", "standard potential against the hydrogen electrode, in V": {"ωB97M-V": 0.49, "PBE0-D3(BJ)": 0.45, "r²SCAN-D4": 0.37, "LC-ωPBE-D3(BJ)": 0.4, "CCSD(T)": 0.5}, "agreement": "The 5 methods agree in sign, and span 0.13, or 27% of ωB97M-V's value. They share the structures and the model of the water, whose errors aren't in that spread.", "in_another_continuum": {"ωB97M-V in C-PCM": 0.46}}], "change_per_unit_of_pH_V": -0.059, "free_energy's_parts_kJ_per_mol, with H₂ as the reductant": {"ωB97M-V energy in a vacuum": -63.7, "ωB97M-V SMD solvation": -52.0, "B3LYP-D4 nuclear motion, with spin and symmetry": 21.3, "total with no outer waters": -94.4, "ωB97M-V change to the model with outer waters": 11.2, "total with 12 outer waters": -83.2}, "species": [{"species": "[AsO₂(C₂O₄)(OH)]²⁻", "spin": "singlet", "coordination_number": 4, "shape": "distorted tetrahedral", "bonds_to_the_centre": [{"donor": "carboxyl O of C₂O₄", "B3LYP-D4_lengths_Å": [1.873], "ωB97M-V_bond_orders": [0.53]}, {"donor": "O", "B3LYP-D4_lengths_Å": [1.648, 1.65], "ωB97M-V_bond_orders": [1.16, 1.15]}, {"donor": "OH", "B3LYP-D4_lengths_Å": [1.769], "ωB97M-V_bond_orders": [0.72]}], "ωB97M-V_charges_e": {"As": 2.1, "C₂O₄": -1.54, "OH": -0.43, "O, on average": -1.07}, "most_positive_proton": {"on": "O", "ωB97M-V_charge_e": 0.425, "B3LYP-D4_bond_length_Å": 0.974}, "ωB97M-V_levels_eV": {"highest filled": -9.454, "lowest empty": 0.78}, "ωB97M-V_dipole_D": 10.66, "ωB97M-V_SMD_solvation_energy_kJ_per_mol": -815.0, "CCSD_T1_diagnostic": 0.018, "B3LYP-D4_zero_point_energy_kJ_per_mol": 117.7, "symmetry_number": 1, "searched": {"relaxations by the learned potential": 220, "constitutions ranked by DFT": 19, "forms that DFT began to relax": 9}, "other_forms": [{"form": "[As(C₂O₄)(OH)₅]²⁻", "spin": "singlet", "shape": "octahedral", "donors": {"carboxyl O of C₂O₄": 1, "OH": 5}, "free_energy_above_it_with_no_outer_waters_kJ_per_mol": {"ωB97M-V": 19.0, "PBE0-D3(BJ)": 25.8, "r²SCAN-D4": 13.2, "LC-ωPBE-D3(BJ)": 23.9}}], "B3LYP-D4_harmonic_wavenumbers_cm⁻¹": "15i 51 69 97 176 206 213 256 281 284 302 318 372 547 659 756 808 828 856 906 914 1037 1226 1434 1622 1715 3736", "B3LYP-D4_atoms_Å": "As 0.000 0.000 0.000; O 0.162 0.665 1.743; C 1.090 0.201 2.569; O 1.880 -0.686 2.294; C 1.067 0.914 3.936; O 1.807 1.920 4.033; O 0.328 0.399 4.806; O -1.404 0.994 -0.414; O -0.534 -1.556 0.097; O 1.347 0.468 -0.830; H -1.125 1.904 -0.620", "forms_compared_with_outer_waters": {"about": "Each is from its own search, and as DFT left it. Their free energies are by ωB97M-V and the learned potential's vibrations, and are unsure by about 10 kJ/mol. ", "forms": [{"form": "[AsO₂(C₂O₄)(OH)]²⁻", "spin": "singlet", "shape": "tetrahedral", "donors": {"carboxyl O of C₂O₄": 1, "OH": 1, "O": 2}, "free_energy_kJ_per_mol": 0}, {"form": "[As(C₂O₄)(OH)₅]²⁻", "spin": "singlet", "shape": "octahedral", "donors": {"carboxyl O of C₂O₄": 1, "OH": 5}, "free_energy_kJ_per_mol": 27}]}, "its_clusters_with_outer_waters": [{"hydrogen_bonds_given_to_the_outer_waters": 1, "hydrogen_bonds_taken_from_them": 9, "ωB97M-V_charge_on_them_e": -0.51, "B3LYP-D4_bonds_to_the_centre_Å": {"carboxyl O of C₂O₄": [1.859], "O": [1.657, 1.661], "OH": [1.733]}, "ωB97M-V_chemical_potential_less_that_with_no_outer_waters_kJ_per_mol": -31.3}], "the_first_cluster's_B3LYP-D4_atoms_Å": "As 0.000 0.000 0.000; O 0.111 0.877 1.636; C 0.814 0.405 2.649; O 1.374 -0.678 2.660; C 0.864 1.382 3.841; O 1.913 2.046 3.967; O -0.148 1.395 4.585; O -1.182 1.058 -0.698; O -0.674 -1.500 0.232; O 1.484 0.116 -0.729; H -0.822 2.005 -0.712; O -3.108 -2.012 -0.965; H -2.231 -1.821 -0.557; H -3.113 -2.973 -1.089; O 1.186 -3.453 0.845; H 1.025 -4.192 0.241; H 0.502 -2.780 0.611; O 3.297 -1.796 -0.027; H 2.684 -2.475 0.334; H 2.676 -1.083 -0.314; O 4.801 -0.411 1.831; H 4.269 -0.937 1.184; H 4.488 -0.717 2.710; O -1.976 -2.065 2.555; H -1.504 -1.837 1.716; H -2.793 -2.498 2.267; O -2.567 0.346 3.767; H -2.365 -0.521 3.342; H -1.695 0.687 4.073; O 2.451 2.647 -0.416; H 2.925 2.565 0.449; H 2.156 1.721 -0.597; O -0.132 3.473 -0.579; H 0.838 3.272 -0.482; H -0.205 4.000 -1.389; O -3.382 2.086 1.812; H -4.170 2.518 2.174; H -3.098 1.456 2.522; O -0.034 2.984 6.839; H -0.043 2.428 6.023; H 0.847 3.387 6.844; O 3.799 2.187 1.943; H 4.164 1.273 1.864; H 3.138 2.128 2.670; O 3.599 -1.158 4.272; H 3.659 -2.105 4.469; H 2.730 -1.046 3.830"}, {"species": "[AsO(C₂O₄)(OH)]²⁻", "spin": "singlet", "coordination_number": 4, "shape": "distorted seesaw", "opposite_each_other": ["OH and carboxyl O of C₂O₄"], "bonds_to_the_centre": [{"donor": "carboxyl O of C₂O₄", "B3LYP-D4_lengths_Å": [2.06, 2.685], "ωB97M-V_bond_orders": [0.43, 0.09]}, {"donor": "O", "B3LYP-D4_lengths_Å": [1.682], "ωB97M-V_bond_orders": [1.22]}, {"donor": "OH", "B3LYP-D4_lengths_Å": [1.867], "ωB97M-V_bond_orders": [0.71]}], "ωB97M-V_charges_e": {"As": 1.28, "C₂O₄": -1.63, "OH": -0.52, "O": -1.12}, "most_positive_proton": {"on": "O", "ωB97M-V_charge_e": 0.378, "B3LYP-D4_bond_length_Å": 0.974}, "ωB97M-V_levels_eV": {"highest filled": -8.961, "lowest empty": 1.218}, "ωB97M-V_dipole_D": 9.92, "ωB97M-V_SMD_solvation_energy_kJ_per_mol": -836.3, "CCSD_T1_diagnostic": 0.0191, "B3LYP-D4_zero_point_energy_kJ_per_mol": 106.7, "symmetry_number": 0.5, "searched": {"relaxations by the learned potential": 220, "constitutions ranked by DFT": 13, "forms that DFT began to relax": 6}, "other_forms": [{"form": "[AsO(C₂O₄)(OH)]²⁻", "spin": "singlet", "shape": "trigonal pyramidal", "donors": {"carboxyl O of C₂O₄": 1, "O": 1, "OH": 1}, "free_energy_above_it_with_no_outer_waters_kJ_per_mol": {"ωB97M-V": 4.4, "PBE0-D3(BJ)": 2.9, "r²SCAN-D4": 2.8, "LC-ωPBE-D3(BJ)": 3.7}}], "B3LYP-D4_harmonic_wavenumbers_cm⁻¹": "16i 59 100 124 171 195 248 285 316 339 463 486 498 576 764 816 856 888 891 1306 1427 1634 1653 3736", "B3LYP-D4_atoms_Å": "As 0.000 0.000 0.000; O 1.257 -2.367 -0.164; C 1.623 -2.540 -1.354; O 2.170 -3.554 -1.838; C 1.366 -1.344 -2.346; O 0.741 -0.304 -1.898; O 1.765 -1.427 -3.510; O -0.495 1.710 -0.561; O -1.463 -0.812 -0.167; H -1.299 1.660 -1.109", "its_clusters_with_outer_waters": [{"its_form_in_this_cluster": {"form": "[AsO(C₂O₄)(OH)]²⁻", "spin": "singlet", "shape": "trigonal pyramidal", "donors": {"carboxyl O of C₂O₄": 1, "OH": 1, "O": 1}}, "hydrogen_bonds_given_to_the_outer_waters": 1, "hydrogen_bonds_taken_from_them": 9, "ωB97M-V_charge_on_them_e": -0.6, "B3LYP-D4_bonds_to_the_centre_Å": {"carboxyl O of C₂O₄": [1.999], "O": [1.707], "OH": [1.846]}, "ωB97M-V_chemical_potential_less_that_with_no_outer_waters_kJ_per_mol": -29.1}], "the_first_cluster's_B3LYP-D4_atoms_Å": "As 0.000 0.000 0.000; O 1.647 -2.237 0.195; C 1.991 -2.429 -0.993; O 2.386 -3.506 -1.503; C 1.939 -1.190 -1.938; O 1.204 -0.187 -1.585; O 2.601 -1.181 -2.978; O -0.605 1.570 -0.759; O -1.218 -1.090 -0.495; H -1.236 1.438 -1.528; O 1.610 1.025 -4.467; H 2.055 0.290 -3.990; H 1.473 1.710 -3.773; O -0.913 -0.181 -4.567; H -0.843 -0.978 -3.988; H -0.017 0.231 -4.556; O -0.843 -2.336 -2.826; H -1.604 -2.922 -2.950; H -0.997 -1.890 -1.945; O -2.174 2.913 1.025; H -1.570 2.470 0.375; H -2.270 3.822 0.703; O 2.187 -4.254 -4.150; H 2.262 -3.932 -3.221; H 1.664 -5.066 -4.082; O -2.342 1.384 -2.813; H -1.869 0.830 -3.483; H -2.957 0.766 -2.351; O -2.178 -2.885 1.226; H -1.812 -2.187 0.612; H -2.484 -2.397 2.004; O 3.027 -5.683 0.035; H 3.753 -6.090 -0.459; H 2.780 -4.888 -0.497; O 0.266 -4.195 1.618; H -0.625 -3.785 1.547; H 0.841 -3.570 1.123; O -4.469 1.419 0.857; H -3.677 2.010 0.919; H -5.191 1.997 0.567; O -3.723 -0.352 -1.178; H -4.030 0.250 -0.462; H -2.817 -0.637 -0.889; O 1.212 2.893 -2.407; H 0.759 3.706 -2.674; H 0.595 2.455 -1.773"}], "run_times": ["a search by a learned potential (OrbMol-v2, with a cheap continuum), with single points and forces by B3LYP-D4 in C-PCM water in PySCF, 2 runs (16 to 17 atoms): 191 to 439 s each on 16 vCPUs (AMD EPYC).", "relaxation of the likeliest forms by B3LYP-D4 in C-PCM water, in PySCF, 2 runs (13 to 17 atoms): 286 to 448 s each on 8 vCPUs (AMD EPYC, Intel Xeon).", "a search by a learned potential (OrbMol-v2, with a cheap continuum), with single points by B3LYP-D4 in C-PCM water in PySCF (3 atoms): 18 s on 8 vCPUs (AMD EPYC).", "relaxation of the likeliest forms by B3LYP-D4 in C-PCM water, in PySCF (3 atoms): 17 s on 4 vCPUs (AMD EPYC).", "vibrations by B3LYP-D4 in C-PCM water, in PySCF, 4 runs (2 to 10 atoms): 5 to 291 s each on 4 vCPUs (AMD EPYC, Intel Xeon).", "def2-TZVPD single points in PySCF, in four functionals in SMD water, and in ωB97M-V also in C-PCM and a vacuum, 8 runs (2 to 17 atoms): 5 to 1,119 s each on 4 vCPUs (AMD EPYC).", "vibrations by B3LYP-D4 in C-PCM water, in PySCF, 2 runs (11 to 17 atoms): 98 to 273 s each on 16 vCPUs (AMD EPYC).", "a search of outer waters by a learned potential (OrbMol-v2, with a cheap continuum), 4 runs (46 to 53 atoms): 561 to 1,017 s each on 32 vCPUs (AMD EPYC, Intel Xeon).", "relaxation with outer waters by B3LYP-D4 in C-PCM water, in PySCF, 4 runs (46 to 53 atoms): 502 to 901 s each on 16 vCPUs (AMD EPYC, Intel Xeon).", "def2-TZVPD single points in PySCF, in three functionals in SMD water, 3 runs (46 to 47 atoms): 1,075 to 1,503 s each on 16 vCPUs (AMD EPYC, Intel Xeon).", "def2-TZVPD single points in PySCF, in three functionals in SMD water (53 atoms): 750 s on 32 vCPUs (AMD EPYC).", "vibrations with outer waters by B3LYP-D4 in C-PCM water, in PySCF, 4 runs (46 to 47 atoms): 1,114 to 1,440 s each on 32 vCPUs (AMD EPYC, Intel Xeon).", "relaxation by B3LYP-D4 in C-PCM water, in PySCF (2 atoms): 17 s on 4 vCPUs (AMD EPYC)."]}